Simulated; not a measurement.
{"formula": "Ni2ZrGa", "space_group": "Fm-3m", "property": "surface energy and work function", "of": {"face": "(1 0 0)", "terminations": ["ZrGa, with 2 Ni at 1.52 Å beneath it as cut", "2 Ni, with ZrGa at 1.52 Å beneath it as cut"]}, "method": {"name": "r²SCAN on a slab", "program": "dft", "known_error": "In our r²SCAN tests, work functions were 0.2 eV too low on average and up to 0.7 (37 faces of 16 crystals), and five elements' mean surface energies within 21% of measurement; compounds' are untested."}, "notes": ["The slab has no spin, so any moment that Ni would take up at the face is left out.", "The surface stress is rough: in our test on one face of a metal, it went from 0.8 to 1.9 N/m with the mesh and the thickness.", "The cut breaks 21.8 Ni–Ga (2.63 Å), 21.8 Ni–Zr (2.63 Å), 10.9 Ni–Ni (3.03 Å) and 10.9 Zr–Ga (3.03 Å) bonds per nm², for the two new faces together.", "The slab's two sides differ, so its energy and stress are their means, and any pair of numbers is in the order of the terminations.", "The slab is bare and stoichiometric. A learned potential (PET-OMat) chose its cut and starting positions, from which r²SCAN relaxed it, with its middle held. A reconstruction may have been missed, and no other thickness was tried.", "The remaining notes are on the crystal's structure and ground state.", "A real form can lie above another if it is made at high pressure or temperature. DFT can also misrank two forms, as r²SCAN puts rutile above anatase, and hcp Co above bcc."], "caution": "The crystal's structure or ground state is in some doubt; see the notes after the results.", "values": {"mean_surface_energy_J_per_m2": 2.12, "work_function_eV": [3.7, 4.51], "mean_tensile_surface_stress_averaged_over_directions_N_per_m": 3.0, "outer_atoms_move_out_from_slab_middle_A": [{"Zr": 0.02, "Ga": -0.08}, {"Ni": -0.15}]}, "structure": {"cell": {"a": 6.063}, "sites": [["Ni", "8c", 0.25, 0.25, 0.25], ["Zr", "4a", 0, 0, 0], ["Ga", "4b", 0.5, 0.5, 0.5]], "relaxed_in": "r²SCAN", "starting_structure": "a measured one from the Crystallography Open Database", "slab": {"atoms": 20, "thickness_A": 15.2, "surface_cell": {"a": 4.29, "b": 4.29, "gamma": 90.0}}}, "ground_state": {"method": "r²SCAN", "program": "dft", "energy_above_hull_meV_per_atom": 66, "magnetic_order": "none"}, "notes_on_the_results": {"notes": ["Another cut of this face gives 2.11 J/m².", "The remaining notes are on the crystal's structure and ground state.", "The crystal lies 66 meV per atom above another structure of this formula, one from OQMD in space group P6_3/mmc."]}, "run_times": {"this_property": ["The learned potential PET-OMat, first guess at the structure, which DFT may not use (4 atoms): 8 s on 4 vCPUs (AMD EPYC).", "The learned potential PET-OMat, screening and relaxations of candidate slabs, 3 runs (at most 112 atoms): from 30 s (1 face) to 2.2 min (8 faces) on 16 vCPUs, summing to 3.4 min.", "r²SCAN relaxation in a fixed cell, 6 runs (cell with vacuum): from 20 s (20 atoms, 81 k-points, 5 steps) to 86 s (40 atoms, 45 k-points, 9 steps) on 16 vCPUs (AMD EPYC), summing to 4.9 min.", "r²SCAN single point, 7 runs: from 17 s (20 atoms, 169 k-points, cell with vacuum) to 84 s (32 atoms, 104 k-points, cell with vacuum) on 16 vCPUs (AMD EPYC), summing to 5.0 min.", "r²SCAN single point, 4 runs: from 43 s (4 atoms, 3,211 k-points) to 82 s (4 atoms, 3,627 k-points) on 4 vCPUs (AMD EPYC), summing to 3.8 min.", "Together these used 3.8 vCPU-hours.", "These runs were for 6 cuts of its faces together."]}}